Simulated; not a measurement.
{"formula": "AgTaF6", "space_group": "P4_2/mcm", "property": "surface energy and band edges", "of": {"face": "(0 0 1)", "termination": "half a plane of Ag, with 2 F at 1.01 Å beneath it as cut"}, "method": {"name": "r²SCAN on a slab, with HSE06 for the band edges that are marked so", "program": "dft", "known_error": "In our tests on ten faces, ionisation energies were on average 0.4 eV off in HSE06 and 0.8 in r²SCAN, and up to 1.1 and 1.7 too low (MgO), and seven faces' affinities 0.3 and 0.4 eV off on average, and up to 0.9 and 1.2; the surface energy is untested."}, "notes": ["The cut leaves half of one plane on each side, and a face that ends in a whole plane can have very different values.", "The cut breaks 8.0 Ag–F (2.40 Å) bonds per nm², besides 8.0 Ag–F (2.86 Å) contacts, for the two new faces together.", "The slab is bare and stoichiometric. A learned potential (PET-OMat) chose its cut and starting positions, from which r²SCAN relaxed it, with its middle held. A reconstruction may have been missed.", "The remaining notes are on the crystal's structure and ground state.", "r²SCAN puts Cu's and Ag's filled d levels too high, so such a compound's gap is typically 1 to 2 eV too narrow, and can close.", "With spin–orbit coupling a gap in r²SCAN is usually too narrow, so it needn't be nearer the real one than the gap without."], "structure": {"cell": {"a": 5.009, "c": 9.374}, "sites": [["Ag", "2b", 0, 0, 0.25], ["Ta", "2c", 0.5, 0.5, 0], ["F", "4i", 0.2303, 0.2303, 0], ["F", "8o", 0.308, 0.308, 0.3574]], "relaxed_in": "r²SCAN", "starting_structure": "a measured one from the Crystallography Open Database", "slab": {"atoms": 96, "thickness_A": 28.1, "surface_cell": {"a": 5.01, "b": 10.02, "gamma": 90.0}}}, "values": {"surface_energy_J_per_m2": 0.2, "ionisation_energy_eV": 7.39, "electron_affinity_eV": 3.43, "ionisation_energy_hse06_eV": 8.52, "electron_affinity_hse06_eV": 2.99, "gap_at_face_eV": 3.96, "tensile_surface_stress_averaged_over_directions_N_per_m": -0.2, "outer_atoms_move_out_from_slab_middle_A": {"Ag": -0.99}}, "ground_state": {"method": "r²SCAN", "program": "dft", "energy_above_hull_meV_per_atom": 0, "magnetic_order": "none"}, "notes_on_the_results": {"notes": ["The values leave out spin–orbit coupling, which takes the crystal's gap from 3.96 to 3.83 eV, and can move both band edges."]}, "run_times": {"this_property": ["The learned potential PET-OMat, first guess at the structure, which DFT may not use (16 atoms): 12 s on 4 vCPUs (AMD EPYC).", "The learned potential PET-OMat, screening and relaxations of candidate slabs, 3 runs (at most 128 atoms): from 2.2 min (1 face) to 8.4 min (13 faces) on 16 vCPUs (Intel Xeon), summing to 15 min.", "r²SCAN relaxation in a fixed cell, 6 runs (cell with vacuum): from 48 s (48 atoms, 8 k-points, 7 steps) to 5.4 min (160 atoms, 4 k-points, 12 steps) on 16 vCPUs (AMD EPYC), summing to 14 min.", "r²SCAN single point, 7 runs (cell with vacuum): from 17 s (64 atoms, 6 k-points) to 95 s (160 atoms, 4 k-points) on 16 vCPUs (AMD EPYC), summing to 4.5 min.", "r²SCAN single point, 4 runs: from 14 s (16 atoms, 64 k-points) to 25 s (48 atoms, 3 k-points, cell with vacuum) on 4 vCPUs (AMD EPYC), summing to 75 s.", "r²SCAN single point with band energies, 3 runs (cell with vacuum): from 69 s (80 atoms, 8 k-points, bands at 18 k-points) to 4.0 min (160 atoms, 4 k-points, bands at 12 k-points) on 16 vCPUs (AMD EPYC), summing to 6.3 min.", "r²SCAN single point with band energies (16 atoms, 32 k-points, bands at 1 k-point): 9 s on 4 vCPUs (AMD EPYC).", "HSE06 single point with band energies (16 atoms, 32 k-points, bands at 1 k-point): 21 s on 16 vCPUs (AMD EPYC).", "HSE06 single point, 2 runs (cell with vacuum): 8.1 min (48 atoms, 3 k-points) and 19 min (64 atoms, 6 k-points) on 16 vCPUs (AMD EPYC).", "Together these used 18 vCPU-hours.", "These runs were for 3 cuts of its faces together."]}}